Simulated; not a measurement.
{"formula": "Cu2SnS3", "space_group": "Cc", "property": "relaxed structure and ground state", "method": {"name": "revPBE", "program": "dft", "in_general": "The crystal is relaxed with density functional theory in a plane-wave PAW code, using revPBE, a GGA functional, with spin. DFT starts from a learned potential's guess (PET-MAD or PET-OMat) where that lies near the starting structure, and from the starting structure too where the guess goes far. A few collinear magnetic orders are tried wherever a moment survives, and the relaxation keeps the starting symmetry unless such an order lowers it. All this is at 0 K, for perfectly ordered crystals, without zero-point energy, spin–orbit coupling, a Hubbard U or long-range dispersion forces."}, "values": {"volume_Å3_per_atom": 21.17, "density_g_per_cm3": 4.47, "formation_energy_eV_per_atom": -0.285, "band_gap_eV": 0.0, "magnetic_order": "none"}, "structure": {"cell": {"a": 6.77, "b": 11.726, "c": 6.799, "beta": 109.71}, "sites": [["Cu", "4a", 0, 0.0816, 0], ["Cu", "4a", 0.0112, 0.2466, 0.499], ["Sn", "4a", 0.0211, 0.4078, 0.0162], ["S", "4a", 0.3716, 0.0915, 0.1163], ["S", "4a", 0.3771, 0.2604, 0.6352], ["S", "4a", 0.4068, 0.4156, 0.1353]], "relaxed_in": "revPBE", "starting_structure": "a measured one from the Crystallography Open Database", "before_relaxation": {"space_group": "Cc", "cell": {"a": 6.656, "b": 11.525, "c": 6.658, "beta": 109.51}, "sites": [["Cu", "4a", 0, 0.0832, 0], ["Cu", "4a", 0.0045, 0.2475, 0.4996], ["Sn", "4a", 0.007, 0.4147, 0.0023], ["S", "4a", 0.3563, 0.0905, 0.0967], ["S", "4a", 0.3751, 0.2679, 0.6327], ["S", "4a", 0.4043, 0.4104, 0.1094]]}}, "measured": ["Measured at an unlisted temperature: a = 6.656 Å, b = 11.525 Å, c = 6.658 Å and β = 109.51° (Kumar et al., Journal of Materials Chemistry A, 2021; COD 7246217). The relaxed volume is 5.5% larger. In the measured cell, the relaxed fractional coordinates put every atom within 0.14 Å of its measured place."], "notes_on_the_results": {"notes": ["Relaxed Cu₂SnS₃: space group Cc, 12 atoms in the primitive cell, 21.17 Å³ per atom, 4.47 g/cm³", "Neighbours: Cu1 has 4 S (1 at 2.33, 2 at 2.34 and 1 at 2.37 Å) [CuS₄ tetrahedron, angles 103 to 115°]. Cu2 has 4 S (2 at 2.33, 1 at 2.34 and 1 at 2.37 Å) [CuS₄ tetrahedron, angles 107 to 114°]. Sn has 4 S (2 at 2.46, 1 at 2.56 and 1 at 2.57 Å) [SnS₄ tetrahedron, angles 103 to 115°]. S1 has 2 Cu at 2.37 Å and 2 Sn at 2.56 and 2.57 Å. S2 has 3 Cu (1 at 2.33 and 2 at 2.34 Å) and 1 Sn at 2.46 Å. S3 has 3 Cu (2 at 2.33 and 1 at 2.34 Å) and 1 Sn at 2.46 Å. The shortest Cu–Sn distance is 3.76 Å and Cu–Cu 3.85 Å.", "Formation energy: −0.285 eV per atom, from fcc Cu (space group Fm-3m), grey Sn (space group Fd-3m) and orthorhombic S₈ (space group Fddd).", "Magnetism: no moments. No lower state came from starting with parallel spins.", "Band gap (revPBE): none, or under 0.05 eV, as the valence and conduction bands touch or nearly do. They are at most 0.03 eV apart, and the search goes no further. The density of states at the Fermi level, averaged over about 0.1 eV, is 0.03 per eV per atom."]}, "run_times": {"this_calculation": ["revPBE single point, 4 runs (12 atoms): from 11 s (135 k-points, light settings) to 21 s (135 k-points, spin-polarised, light settings) on 4 vCPUs (AMD EPYC), summing to 64 s.", "revPBE single point (12 atoms, 360 k-points): 27 s on 16 vCPUs (Intel Xeon).", "revPBE relaxation (12 atoms, 180 k-points, 6 steps): 17 s on 16 vCPUs (AMD EPYC).", "revPBE single point with band energies (12 atoms, 192 k-points, bands at 223 k-points): 42 s on 16 vCPUs (Intel Xeon).", "revPBE single point with band energies, 2 runs (12 atoms, 192 k-points): 17 s (bands at 14 k-points) and 17 s (bands at 15 k-points) on 4 vCPUs (AMD EPYC).", "Together these used 29 vCPU-minutes."]}}